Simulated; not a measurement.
{"material": "amorphous Ge₃₀Ga₂₅Sn₂₅W₂₀ oxide", "nominal_atomic_percent": {"Ga": 8.13, "Ge": 9.76, "O": 67.48, "Sn": 8.13, "W": 6.5}, "how_its_cells_were_made": "The learned potential PET-MAD-S 1.6 cooled 6 melts of about 99 atoms (starting temperature 3400 to 3900 K) at 75 to 85 K/ps, with its pressure corrected to DFT's, to 45% of their starting temperature, and then to 300 K in a few ps. VASP, in r²SCAN+rVV10 without spin, then relaxed each glass's atoms and volume at 0 K. Springs kept the hot anions from pairing. So fast a quench leaves more disorder than a real glass has, and the composition may really crystallise or unmix.", "cell": "Number 1 of 6. One cell's values scatter about the glass's.", "atoms_in_the_cell": {"Ga": 8, "Ge": 10, "O": 69, "Sn": 8, "W": 7}, "structure": {"method": "A learned potential's quench, last relaxed in r²SCAN+rVV10 by our DFT code.", "cubic_cell_side_angstrom": 11.224, "positions_angstrom": {"Ga": [[0.13, 8.02, 3.73], [4.17, 3.63, 3.23], [6.0, 10.75, 3.96], [2.6, 6.91, 5.58], [2.45, 3.91, 6.54], [9.08, 10.25, 5.62], [6.92, 1.32, 11.11], [6.57, 5.92, 2.92]], "Ge": [[3.37, 6.48, 2.47], [1.6, 8.05, 9.69], [10.18, 7.72, 11.13], [5.49, 5.04, 5.94], [3.82, 0.84, 1.18], [2.48, 11.14, 9.57], [8.84, 0.2, 2.77], [0.3, 4.91, 4.35], [0.55, 8.85, 6.88], [8.7, 8.39, 2.69]], "O": [[2.81, 7.29, 1.05], [7.64, 3.16, 0.42], [8.02, 7.7, 8.62], [7.99, 4.67, 2.64], [10.33, 0.38, 5.54], [5.57, 3.66, 1.98], [6.01, 3.46, 6.39], [5.57, 9.72, 5.41], [9.08, 2.09, 3.5], [5.45, 5.09, 4.15], [3.25, 2.27, 7.15], [6.2, 6.43, 6.7], [1.26, 10.35, 7.27], [3.0, 10.85, 2.12], [0.78, 2.49, 6.27], [7.71, 1.81, 9.43], [0.98, 1.22, 1.52], [4.2, 4.96, 10.96], [0.23, 6.26, 3.29], [10.52, 11.09, 2.82], [5.11, 6.46, 1.83], [3.1, 0.97, 10.82], [5.81, 0.67, 7.18], [0.99, 8.02, 5.4], [5.47, 1.25, 4.1], [3.58, 11.21, 5.9], [9.84, 0.2, 8.66], [0.6, 7.25, 10.86], [7.91, 10.92, 4.21], [5.59, 8.99, 8.04], [10.08, 4.31, 5.11], [7.19, 10.7, 10.67], [9.24, 6.31, 10.61], [2.85, 4.79, 2.52], [1.09, 9.23, 2.76], [10.29, 3.55, 1.38], [5.48, 2.58, 10.49], [1.78, 4.42, 8.2], [10.04, 9.03, 6.87], [7.84, 4.9, 8.69], [7.48, 7.39, 3.34], [1.58, 5.28, 5.51], [3.84, 5.42, 6.63], [9.83, 9.15, 10.19], [3.37, 8.14, 6.72], [7.22, 8.08, 0.39], [8.23, 1.24, 1.47], [3.32, 7.27, 3.96], [7.87, 10.31, 7.03], [0.8, 7.72, 8.18], [1.56, 3.81, 11.15], [10.45, 2.89, 9.39], [3.72, 10.7, 8.47], [8.31, 9.91, 1.84], [3.21, 7.35, 9.46], [1.51, 0.49, 4.34], [9.68, 8.79, 4.13], [5.69, 6.71, 9.54], [9.98, 7.77, 1.64], [5.83, 9.67, 2.47], [5.54, 0.53, 1.01], [1.68, 9.73, 10.22], [0.71, 3.36, 3.55], [3.55, 3.21, 4.87], [3.36, 2.36, 1.97], [4.83, 9.08, 11.16], [1.43, 1.14, 8.8], [8.96, 2.38, 6.88], [6.84, 5.43, 0.04]], "Sn": [[4.4, 7.08, 11.1], [10.24, 2.32, 5.25], [1.26, 3.06, 9.4], [1.45, 3.18, 1.74], [4.7, 7.19, 7.81], [8.86, 9.52, 8.51], [1.85, 0.83, 6.5], [4.82, 1.94, 5.86]], "W": [[4.95, 10.34, 7.01], [6.39, 9.61, 0.71], [7.65, 6.27, 9.66], [8.7, 3.18, 1.94], [9.23, 1.85, 8.56], [1.19, 11.05, 2.75], [5.65, 4.05, 0.23]]}}, "density": {"method": "The volume that VASP's r²SCAN+rVV10 gave after the learned potential's quench.", "known_error": "It was 4% from the measured density (root mean square) in 45 oxide glasses and dense films.", "g_per_cm3": 5.43}, "thermal_conductivity": {"method": "Calculated by the harmonic theory of Allen and Feldman, in r²SCAN+rVV10 without spin, by our plane-wave PAW DFT code. That relaxed the cell's atoms again at its volume, to 0.003 eV/Å, and found its force constants by perturbation theory, at 500 eV and Γ. They were interpolated to 4×4×4 wavevectors, with the long-ranged forces of the Born charges. A mode's diffusivity sums its couplings to the others by the heat flux, and we gave that sum's delta function a Gaussian's standard deviation of 1.1 meV, which is four spacings of the lower half of the modes. The modes have Bose–Einstein statistics, and the structure is frozen at every temperature. Anharmonicity, the long free paths of sound waves, any electrons' heat and a film's interfaces are left out.", "known_error": "It usually reads low, and it failed its check on films. For about 55 bulk oxide glasses at room temperature, it gave a median 0.8 of the measured value, and 0.65 to 1.1 for eight in ten. About a quarter of those were measured as diffusivities, which we multiplied by our own heat capacities. For 19 oxide and nitride films the median was 0.8 too, but that range was 0.5 to 1.6, and it predicted the changes between one laboratory's films no better than assuming none. In–Zn and In–Ga–Zn oxides read 0.45 to 0.75, and no oxide of Hf or Zr could be checked. Other temperatures are nearly unchecked, and the cold values can be much lower still, as Si₃N₄'s was at 100 K.", "at_300_k_w_per_m_k": 0.549, "along_x_y_and_z_at_300_k_w_per_m_k": [0.541, 0.562, 0.545], "by_temperature_w_per_m_k": {"100 K": 0.322, "150 K": 0.416, "200 K": 0.476, "250 K": 0.518, "300 K": 0.549, "400 K": 0.591, "500 K": 0.615, "600 K": 0.631}}, "dielectric_response": {"method": "Perturbation theory in r²SCAN+rVV10 by our DFT code, on a shifted 2×2×2 mesh, with the ions' part from the harmonic modes at Γ. One soft mode can dominate that part in a cell.", "known_error": "These weren't themselves checked against measurements. In 356 oxide cells both constants were a median 2% above those of a method in VASP, whose static constant erred by about 25% against measured oxides. That one was 1.6 to 1.8 times too high for five of nine films with much La or Zr, and only 0.4 to 0.6 of the four highest measured constants, those of Nb₂O₅, SrTa₂O₆, LaLuO₃ and a bismuth borate.", "electronic_dielectric_constant": 3.47, "static_dielectric_constant": 10.4, "mean_born_charges_e": {"Ga": 3.23, "Ge": 3.48, "O": -1.86, "Sn": 4.05, "W": 5.07}}, "run_times": ["r²SCAN+rVV10 relaxation, perturbation theory with a field and Allen–Feldman sums in our DFT code (102 atoms): 666 s on 16 vCPUs (AMD EPYC)."]}